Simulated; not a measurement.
{"formula": "NaAlSiO4", "space_group": "P2_13", "property": "band gap under pressure", "method": {"name": "r²SCAN, from cells of slightly less and more volume with the shape and atoms relaxed, at 0 K", "program": "dft", "known_error": "In our tests of r²SCAN on nine mostly stiff crystals without moments, the gap's dE/d ln V was on average 1.0 eV from the measured one and its dE/dP 7 meV per GPa, though a soft crystal's error per GPa can be many times that."}, "notes": ["The remaining notes are on the crystal's structure and ground state.", "A real form can lie above another if it is made at high pressure or temperature. DFT can also misrank two forms, as r²SCAN puts rutile above anatase, and hcp Co above bcc.", "The gap in r²SCAN is typically 20 to 30% too narrow, by our tests."], "caution": "Some of these results are doubtful; see the notes after them.", "values": {"gap_slope_with_pressure_meV_per_GPa": 58.0, "gap_slope_with_log_volume_eV": -4.56, "least_direct_gap_slope_with_log_volume_eV": -4.82, "hydrostatic_bulk_modulus_GPa": 78.7}, "measured": ["Measured on NaAlSiO4 (calcium ferrite type, Pnma): bulk modulus 220 GPa.", "Measured on NaAlSiO4 (calcium ferrite type, Pnma): bulk modulus 185 GPa (third-order Birch-Murnaghan fit, K0 and K0' both refined, X-ray diffraction)."], "structure": {"cell": {"a": 7.335}, "sites": [["Na", "4a", 0.2732, 0.2732, 0.2732], ["Al", "4a", 0.7843, 0.7843, 0.7843], ["Si", "4a", 0.5226, 0.5226, 0.5226], ["O", "4a", 0.6486, 0.6486, 0.6486], ["O", "12b", 0.0277, 0.372, 0.8343]], "relaxed_in": "r²SCAN", "starting_structure": "a calculated one from the Materials Project"}, "ground_state": {"method": "r²SCAN", "program": "dft", "energy_above_hull_meV_per_atom": 18, "band_gap_eV": 5.18, "magnetic_order": "none"}, "notes_on_the_results": {"notes": ["With 2% less and more volume (steps of 0.02 in ln V), and the shape and atoms relaxed, the pressure changes by +1.65 and −1.49 GPa, which is a bulk modulus of 78.7 GPa.", "The r²SCAN gap changes by +91 meV when squeezed and by −91 meV when stretched, so dE/d ln V is −4.56 eV and dE/dP is 58.0 meV per GPa.", "The least direct gap changes by +97 meV when squeezed and by −96 meV when stretched, so its dE/d ln V is −4.82 eV and its dE/dP is 61.3 meV per GPa.", "A small strain leads to a lower energy, so the structure may be unstable, and these results are for it with its symmetry kept.", "The remaining notes are on the crystal's structure and ground state.", "The crystal lies 18 meV per atom above another structure of this formula, a measured one (COD 2100988) in space group Pca2_1."]}, "run_times": {"this_property": ["r²SCAN relaxation in a fixed cell, 3 runs (28 atoms, 5×5×5 k-mesh): from 10 s (1 step) to 19 s (5 steps) on 16 vCPUs (AMD EPYC), summing to 45 s.", "r²SCAN single point with band energies, 3 runs (28 atoms, bands at 20 k-points): from 8 s (32 k-points) to 9 s (3×3×3 k-mesh) on 16 vCPUs (AMD EPYC), summing to 26 s.", "Together these used 19 vCPU-minutes."]}}